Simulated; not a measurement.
{"formula": "C6H9NO4", "space_group": "P2_12_12_1", "property": "relaxed structure and formation energy", "method": {"name": "r²SCAN+rVV10", "program": "dft", "known_error": "On molecular and organic crystals with hydrogen in our tests, none with a Hubbard U, it put 14 formation energies 0.1 eV per atom below their measured enthalpies, and made volumes 5% too small, on average. Its competing phases and elements may have used any of our builds. Put on one zero, their energies agreed within 0.13 meV per atom in nine of ten, but about one magnetic run in fifty ended in another state."}, "notes": ["The hull is built from a list of measured and predicted phases of these elements, in the same method. Most of those were relaxed by a learned potential and then loosely by DFT, which in a few left the potential's cell as it was.", "The formation energy leaves out zero-point energy, which matters with so much hydrogen, and in our tests those of compounds rich in N–H bonds lay 0.06 to 0.19 eV per atom below their measured enthalpies.", "The cohesive energy is relative to free atoms, and not to free molecules.", "An organic compound can lie far above the hull and still keep, since its bonds change only over high barriers.", "The groups are judged by their atoms' distances, and leave out bonds to metals.", "A label such as C1 counts that element's sites, in the structure's order.", "The formation energy is relative to graphite, H₂ molecules, O₂ molecules and N₂ molecules.", "Our list of phases has no other structure of this formula, so none was compared.", "In a crystal of molecules, the gap in r²SCAN+rVV10 was typically 35 to 45% narrower than by G₀W₀ in our tests."], "structure": {"cell": {"a": 5.898, "b": 10.435, "c": 10.351}, "sites": [["C", "4a", 0.0095, 0.0499, 0.1885], ["C", "4a", 0.0285, 0.4271, 0.3905], ["C", "4a", 0.0958, 0.4692, 0.5282], ["C", "4a", 0.1677, 0.4792, 0.9969], ["C", "4a", 0.1826, 0.3524, 0.9267], ["C", "4a", 0.2452, 0.3583, 0.3487], ["H", "4a", 0.0181, 0.3311, 0.883], ["H", "4a", 0.0553, 0.471, 0.0799], ["H", "4a", 0.1467, 0.0236, 0.855], ["H", "4a", 0.1073, 0.384, 0.5898], ["H", "4a", 0.1311, 0.7195, 0.265], ["H", "4a", 0.2222, 0.2751, 0.9944], ["H", "4a", 0.2014, 0.1137, 0.6079], ["H", "4a", 0.2232, 0.6405, 0.7446], ["H", "4a", 0.2369, 0.2594, 0.3828], ["O", "4a", 0.0453, 0.0636, 0.9186], ["O", "4a", 0.0739, 0.5744, 0.9123], ["O", "4a", 0.1529, 0.8419, 0.1203], ["O", "4a", 0.1718, 0.0611, 0.2636], ["N", "4a", 0.1448, 0.6428, 0.3258]], "relaxed_in": "r²SCAN+rVV10", "before_relaxation": {"source": "a measured one from the Crystallography Open Database", "space_group": "P2_12_12_1", "cell": {"a": 5.962, "b": 10.589, "c": 10.709}, "sites": [["C", "4a", 0.0087, 0.0376, 0.2006], ["C", "4a", 0.0309, 0.4216, 0.3821], ["C", "4a", 0.1007, 0.4684, 0.5124], ["C", "4a", 0.1674, 0.4814, 0.9783], ["C", "4a", 0.1851, 0.3594, 0.9056], ["C", "4a", 0.2446, 0.353, 0.3416], ["H", "4a", 0.039, 0.3439, 0.8661], ["H", "4a", 0.068, 0.4703, 0.0491], ["H", "4a", 0.0929, 0.0327, 0.8747], ["H", "4a", 0.111, 0.3971, 0.5712], ["H", "4a", 0.1356, 0.6912, 0.2554], ["H", "4a", 0.221, 0.2901, 0.9609], ["H", "4a", 0.2268, 0.1178, 0.6162], ["H", "4a", 0.237, 0.6469, 0.7507], ["H", "4a", 0.242, 0.2646, 0.3728], ["O", "4a", 0.0383, 0.0638, 0.9386], ["O", "4a", 0.0752, 0.5786, 0.8998], ["O", "4a", 0.1502, 0.8371, 0.1214], ["O", "4a", 0.1671, 0.0422, 0.2748], ["N", "4a", 0.1422, 0.6304, 0.3087]]}}, "values": {"formation_energy_eV_per_atom": -0.463, "energy_above_hull_meV_per_atom": 221, "cohesive_energy_eV_per_atom": 4.64, "band_gap_eV": 4.81, "gap_is_direct": false, "least_direct_gap_eV": 4.92, "density_g_per_cm3": 1.66, "volume_Å3_per_atom": 7.96, "magnetic_order": "none", "covalent_groups_of_non_metals_per_formula_unit": {"C6H9NO4": 1}, "dimensions_of_bonding": 0, "is_polar": false, "nearest_neighbours_Å": {"H–O": 0.98, "H–N": 1.02, "C–H": 1.09, "C–O": 1.24}, "neighbours": {"C1": "1 O at 1.24 Å, 1 N at 1.34 Å (O–C–N 122°) and 1 C at 1.54 Å", "C2": "1 O at 1.40 Å and 3 C (1 at 1.53 and 2 at 1.54 Å)", "C3 and C4": "1 H at 1.09 to 1.10 Å, 1 O at 1.40 to 1.43 Å and 2 C at 1.51 to 1.54 Å", "C5": "2 H at 1.09 Å (108° apart), 1 N at 1.46 Å and 1 C at 1.51 Å (N–C–C 111°)", "C6": "2 H at 1.09 Å (110° apart), 1 O at 1.44 Å and 1 C at 1.53 Å (O–C–C 105°)", "H1, H2, H4, H6, H8 and H9": "1 C at 1.09 to 1.10 Å", "H3 and H7": "1 O at 0.98 Å, facing 1 O at 1.68 to 1.69 Å (O–H···O 166 to 171°)", "H5": "1 N at 1.02 Å, facing 1 O at 1.97 Å (N–H···O 166°)", "O1 and O3": "1 H at 0.98 Å and 1 C at 1.40 Å", "O2": "2 C at 1.43 and 1.44 Å (109° apart)", "O4": "1 C at 1.24 Å", "N": "1 H at 1.02 Å and 2 C at 1.34 and 1.46 Å (C–N–C 125°)"}, "lowest_mixture_of_other_formulas": [{"formula": "(NH4)2CO3·H2O", "space_group": "Pnma", "share_of_atoms": 0.425, "formation_energy_eV_per_atom": -0.855, "structure_is_from": "OQMD"}, {"formula": "H2O", "space_group": "R-3", "share_of_atoms": 0.3, "formation_energy_eV_per_atom": -1.067, "structure_is_from": "the Materials Project"}, {"formula": "C", "share_of_atoms": 0.275}], "energy_above_that_mixture_meV_per_atom": 221}, "measured": ["Measured at 190 K: a = 5.962 Å, b = 10.589 Å and c = 10.709 Å (Punzo et al., Acta Crystallographica E, 2004; COD 2204805). The relaxed volume is 5.8% smaller. In the measured cell, the relaxed fractional coordinates put every atom but H within 0.24 Å of its measured place, and every H within 0.40 Å. A measured place of H is often rough, above all where it was found with X-rays, which hardly see H and put it too near the atom that it is bonded to.", "Measured: volume 8.45 Å³/atom (190 K, diffraction)."], "notes_on_the_results": {"notes": ["DFT reaches this structure both by itself and after a learned potential has taken the relaxation's first steps. No distortion of lower symmetry was looked for, except any that an order of spins or orbitals brings, so the crystal may be unstable against one.", "Its volume ends 6% smaller than in the measured structure from which it began. The calculation leaves out thermal and zero-point expansion.", "The strongest bonds, judged by their lengths, form separate C₆H₉O₄N groups, and the shortest contact between those is H–O at 1.68 Å. Between atoms other than H it is O–O at 2.65 Å.", "No moments survive from a start with parallel spins.", "The band gap is indirect, from Γ to the zone-boundary point k = (0.5, 0, 0). The least direct gap lies at a point near k = (0.4, 0, 0). Here k is in the reciprocal axes of the conventional cell."]}, "run_times": {"relaxation_and_ground_state": ["The learned potential PET-MAD, first guess at the structure, which DFT may not use (80 atoms): 47 s on 4 vCPUs (AMD EPYC).", "r²SCAN+rVV10 single point, 2 runs (80 atoms, 16 k-points, spin-polarised): 21 to 22 s each on 16 vCPUs.", "r²SCAN+rVV10 relaxation, 4 runs (80 atoms): from 16 s (12 k-points, 6 steps) to 49 s (16 k-points, 15 steps) on 16 vCPUs, summing to 2.2 min.", "r²SCAN+rVV10 single point with band energies, 2 runs (80 atoms, 16 k-points): 26 s (bands at 25 k-points) and 43 s (bands at 54 k-points) on 16 vCPUs (AMD EPYC).", "Together these used 69 vCPU-minutes."]}}